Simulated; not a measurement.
{"formula": "Ge(TeO3)2", "space_group": "P2_1/c", "property": "dielectric response", "method": {"name": "r²SCAN perturbation theory, at 0 K", "program": "dft", "known_error": "In our tests against measurements, in r²SCAN, electronic permittivities of main-group and closed-shell compounds were typically 4% too high (65 crystals), and static ones under 20 were 4% off (85, mostly measured at room temperature)."}, "notes": ["The indices and the reflectance, at normal incidence, hold well below the gap and above the vibrations, and the polarisability is by Clausius and Mossotti's relation. A single permittivity is a mean over directions, and the single index and the reflectance follow from the mean electronic permittivity. The principal indices are listed lowest first, and the birefringence is their spread.", "Tensors have x along a and y in the plane of a and b, and a Born tensor is that of the atom at its site's listed position, with a row for each direction of the field. An element's sites are numbered in the structure's order.", "The listed frequencies are harmonic, at Γ and transverse, with each degenerate set given once. Stability away from Γ wasn't calculated.", "The values leave out spin–orbit coupling.", "The remaining notes are on the crystal's structure and ground state.", "The gap in r²SCAN is typically 20 to 30% too narrow, by our tests."], "values": {"static_permittivity": 8.29, "electronic_permittivity": 3.66, "ionic_permittivity": 4.63, "refractive_index": 1.91, "principal_refractive_indices": [1.868, 1.905, 1.967], "birefringence": 0.1, "reflectance_below_the_gap": 0.098, "electronic_polarisability_Å3_per_formula_unit": 15.5, "static_permittivity_tensor": [[9.22, 0, 0.13], [0, 8.04, 0], [0.13, 0, 7.62]], "electronic_permittivity_tensor": [[3.87, 0, -0.01], [0, 3.49, 0], [-0.01, 0, 3.63]], "born_charges_e": [{"site": "Ge", "mean": 4.34, "tensor": [[5.03, -0.58, 0.73], [-0.1, 3.86, 1.32], [-0.3, -0.58, 4.12]]}, {"site": "Te", "mean": 3.53, "tensor": [[3.78, 0.19, -0.2], [0, 3.36, -1.16], [0.04, -1.33, 3.47]]}, {"site": "O1", "mean": -1.89, "tensor": [[-1.4, -0.32, -0.07], [-0.3, -2.5, -0.73], [-0.03, -1.18, -1.77]]}, {"site": "O2", "mean": -1.82, "tensor": [[-2.47, -0.12, -1.14], [-0.4, -1.41, -0.16], [-0.67, -0.2, -1.59]]}, {"site": "O3", "mean": -1.99, "tensor": [[-2.43, -0.13, 1.03], [-0.41, -1.37, 0.46], [0.82, 0.12, -2.17]]}], "infrared_active_frequencies_cm-1": [74, 103, 120, 152, 195, 208, 217, 228, 239, 267, 286, 306, 307, 316, 341, 485, 493, 505, 518, 551, 554, 661, 671, 698, 701, 777, 792], "permittivity_that_each_adds": [0.21, 0.23, 0.19, 0.08, 0.01, 0.33, 0.22, 0.01, 0.01, 0.08, 0.05, 0.62, 0.05, 0.91, 0.02, 0.14, 0.3, 0.15, 0.0, 0.1, 0.13, 0.39, 0.02, 0.16, 0.21, 0.01, 0.0], "other_optical_frequencies_cm-1": [63, 104, 106, 136, 144, 147, 183, 197, 264, 304, 340, 379, 436, 446, 447, 474, 509, 543, 640, 651, 662, 757, 794, 795], "highest_polar_longitudinal_frequency_cm-1": 798}, "structure": {"cell": {"a": 5.249, "b": 7.129, "c": 8.955, "beta": 124.51}, "sites": [["Ge", "2a", 0, 0, 0], ["Te", "4e", 0.3, 0.1565, 0.7804], ["O", "4e", 0.1867, 0.0877, 0.2383], ["O", "4e", 0.2742, 0.7076, 0.588], ["O", "4e", 0.2882, 0.1477, 0.9887]], "relaxed_in": "r²SCAN", "starting_structure": "a measured one from the Crystallography Open Database"}, "ground_state": {"method": "r²SCAN", "program": "dft", "energy_above_hull_meV_per_atom": 0, "magnetic_order": "none"}, "notes_on_the_results": {"notes": ["Of the 4.63 that the ions add to the mean permittivity, 0.91 comes from the vibration at 316 cm⁻¹ (kinetic energy 56% Ge and 43% O), 0.62 from that at 306 cm⁻¹ (65% O and 30% Ge) and 0.39 from that at 661 cm⁻¹ (94% O). The lowest vibration that adds 0.1 or more is at 74 cm⁻¹ (63% Te, 19% Ge and 18% O), and adds 0.21. The polar vibrations' mean frequency, weighted by what each adds and taken over inverse squares, is 202 cm⁻¹.", "The lowest optical vibration's kinetic energy is 73% Te and 27% O, and the highest one's 94% O.", "The structure's symmetry forbids piezoelectricity."]}, "run_times": {"this_property": ["r²SCAN DFPT Γ-point phonons, permittivity and Born charges with their ground state (18 atoms, 36 k-points, 36-point k-mesh for the density and further k-points of its own for the field's response): 38 s on 16 vCPUs (AMD EPYC)."]}}